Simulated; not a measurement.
{"step": "CCHC(C)O* → CCHCO* + C*", "face": "Ru(10-15)", "about": "Part of a network of reactions for the thermal atomic layer deposition of Ru on itself. The slab was cut from the crystal at rev-vdW-DF2's lattice (a = 2.711, c = 4.276 Å), and is 7.2 Å thick, with its lowest 50% of atoms held. It has narrow (0001) terraces, between steps of both close-packed sorts. In rev-vdW-DF2's tests of this slab with Cl, CO and an adatom, a finer k-mesh than the energies' moved an energy of adsorption by up to 0.01 eV (0.6%), a wider cell (where the site was the same) by 0.01 eV (0.6%), and more held layers by 0.13 eV (7.0%), where the percentages are of those energies' mean size.", "method": "Plane-wave PAW DFT in our DFT code. rev-vdW-DF2 made the structures and vibrations, from starts that learned potentials proposed, and r²SCAN+rVV10, optB88-vdW and RPBE are single points on those structures. optB88-vdW is close kin to rev-vdW-DF2, so their agreement shows little, and RPBE has no dispersion, so it binds large fragments too weakly. A star marks what is adsorbed. Each fragment is alone in its cell on a clean face, where a film that grows is crowded and rough. Energies are electronic, with no zero-point energy unless they say so. The slab is Ru80, with its lowest 40 atoms held, in a cell of 1.35 nm² by 22.5 Å, with a dipole correction. Its k-mesh is 2×2 shifted for structures and 3×3 for energies, which are extrapolated from a Gaussian smearing of 0.2 eV. Each energy had a search for lower electronic states. rev-vdW-DF2's also tested for a magnet, and the other methods have spin only where it found one. Wavenumbers are with the slab held still, so by the reduced mass the stretch of a bond to one of its atoms is too low, by up to about half where that atom is much the lighter. Reactants and products are each at their lowest found, and apart, from runs that aren't among those timed here. Atoms count as bonded within 1.22 times the sum of their covalent radii plus 0.1 Å, and hollows of different stacking aren't told apart.", "search": "The learned potential PET-MAD began 18 scans and 40 guesses with the bonds half made, and refined the lowest, which it also tried at 24 other places. Another learned potential climbed from 32 copies of the lowest tops. DFT tried 3 of the lowest paths, and a lower one may exist. Moves between sites and conformers are taken to be faster than the step. One calculator jumped between all these structures, which is the likely cause of any warning on its trajectory's energy.", "known_errors": ["Against 15 barriers of small molecules on Ru, Rh, Ir and NiAl, derived from measurements (three are those of functionals that match molecular beams, one of them RPBE), the mean absolute error was 0.41 eV (46% of the mean size) in rev-vdW-DF2, 0.50 (55%) in r²SCAN+rVV10, 0.35 (39%) in optB88-vdW and 0.16 (18%) in RPBE. On average rev-vdW-DF2 put the 7 from the gas 0.56 eV (77%) too low, the 5 splittings on the surface 0.29 eV (31%) too low and the 3 recombinations 0.28 eV (22%) too high. In rev-vdW-DF2, 29 differences between them of over 0.2 eV (0.87 on average) were 58% off, and 86% had the right sign. So rev-vdW-DF2 missed our pass mark (0.2 eV and 25%, with differences under 50% off and 85% right in sign). RPBE met it. Trends between faces are barely tested. No measured case had a halogen, a precursor or a large ligand, or was on Mo or a silicide.", "A random 162 steps were searched again on PET-MAD alone, about three times as hard and from another seed. In rev-vdW-DF2 its top was over 0.1 eV lower (about 14% of a typical barrier) in 24, and that much higher in 11. Only 10 of the lower ones were converged saddles that lead to the products, and those were at most 0.5 eV lower.", "As a test of the program alone, VASP made r²SCAN+rVV10 single points on the same structures for 1099 steps of smaller fragments without spin. Its barriers differed from our DFT code's by a mean 0.004 eV (0.6% of their mean size), and by at most 0.03."], "outcome": "The top is a saddle that was converged on DFT's forces, with a negative curvature along its mode. DFT relaxations from its two sides gave the structures before and after it. Those could stop at 0.05 eV/Å, so either may be a shelf and no true minimum.", "top_above_the_reactants_eV": {"rev-vdW-DF2": 1.28, "r²SCAN+rVV10": 1.3, "optB88-vdW": 1.25, "RPBE": 1.31, "range": "0.06 eV, 5% of their mean size (0.05 eV without RPBE)"}, "reaction_energy_eV": {"rev-vdW-DF2": 0.18, "r²SCAN+rVV10": 0.11, "optB88-vdW": 0.19, "RPBE": 0.23, "range": "0.12 eV, 68% of their mean size (0.08 eV without RPBE)", "signs": "agree"}, "rates": {"about": "By transition-state theory, at kT/h over the highest in free energy of the top and the two sides, with no tunnelling, diffusion or count of equivalent paths. Where two fragments meet, a constant is per site, and is to be multiplied by both coverages. The adsorbate's atoms vibrate harmonically on a rigid slab, with imaginary modes and those under 50 cm⁻¹ raised to that, which understates the entropy of what is loosely bound.", "°C": [200, 300, 400], "forward": {"rev-vdW-DF2_zero_point_change_to_the_top_eV": -0.04, "rev-vdW-DF2_prefactor_over_the_top_at_300_°C_per_s": "7.7e+12", "log10_rate_constant_per_s": {"rev-vdW-DF2": [-0.3, 2.0, 3.7], "r²SCAN+rVV10": [-0.6, 1.8, 3.5], "optB88-vdW": [0.0, 2.3, 3.9], "RPBE": [-0.7, 1.8, 3.4], "range": [0.7, 0.5, 0.5], "range_without_RPBE": [0.6, 0.5, 0.4]}}, "backward": {"rev-vdW-DF2_zero_point_change_to_the_top_eV": 0.0, "rev-vdW-DF2_prefactor_over_the_top_at_300_°C_per_s": "4.3e+12", "log10_rate_constant_per_s": {"rev-vdW-DF2": [1.0, 3.0, 4.4], "r²SCAN+rVV10": [-0.1, 2.1, 3.7], "optB88-vdW": [1.3, 3.3, 4.7], "RPBE": [1.1, 3.1, 4.5], "range": [1.4, 1.2, 1.0], "range_without_RPBE": [1.4, 1.2, 1.0]}}}, "in_rev-vdW-DF2": {"apart": {"CCHC(C)O*": "C to 4 Ru; C to 1 Ru (×2); C to 3 Ru; O to 1 Ru", "C*": "C to 5 Ru", "CCHCO*": "C to 3 Ru; C to 1 Ru; C to 2 Ru; O to 2 Ru"}, "along_the_path": {"before": {"eV_against_the_top_on_the_structures_mesh": -1.19, "parting_C4–C5_Å": 1.45, "bonded": "C to 3 Ru (×2); C to 1 Ru (×2); O to 1 Ru"}, "top": {"eV_against_the_top_on_the_structures_mesh": 0.0, "parting_C4–C5_Å": 2.09, "bonded": "C to 3 Ru (×2); C to 1 Ru (×2); O to 1 Ru"}, "after": {"eV_against_the_top_on_the_structures_mesh": -0.28, "parting_C4–C5_Å": 2.64, "bonded": "C to 3 Ru (×2); C to 1 Ru; C to 2 Ru; O to 2 Ru"}}, "at_the_top": {"bonds_to_the_slab_Å": {"C1–Ru(s)": [1.99, 2.04, 2.1], "C2–Ru(s)": [2.27], "C4–Ru(s)": [2.12], "C5–Ru(s)": [1.93, 1.95, 2.04], "O6–Ru(s)": [2.08]}, "own_bonds_Å": {"C1–C2": 1.43, "C2–H3": 1.09, "C2–C4": 1.45, "C4–O6": 1.28}, "bader_charge_e": -1.48, "bader_charges_e": {"C1": -0.46, "C2": -0.08, "H3": 0.08, "C4": 0.64, "C5": -0.58, "O6": -1.07}, "work_function_eV": {"clean": 4.87, "with_it": 4.88}, "d_band_centre_of_the_bonded_atoms_when_clean_eV": -1.47, "largest_move_of_a_slab_atom_Å": 0.16, "wavenumbers_cm-1": "234i 219 278 301 336 389 426 482 490 521 583 643 779 1008 1117 1269 1334 3040", "structure_Å": "C1 0.00 0.00 0.79; C2 1.20 -0.58 1.29; H3 1.23 -1.24 2.17; C4 2.46 -0.11 0.75; C5 1.99 1.75 -0.08; O6 3.58 -0.18 1.36; Ru(s) 0.14 1.46 -0.64; Ru(s) 0.50 -1.38 -0.71; Ru(s) -1.83 -0.20 0.04; Ru(s) 2.56 0.26 -1.34; Ru(s) 2.25 3.06 -1.48; Ru(s) 4.90 0.50 -0.11"}}, "run_times": ["a search for a fragment's poses with the learned potential PET-MAD (86 atoms): 1,115 s on 16 vCPUs (Intel Xeon).", "a search for a step's saddles with the learned potential PET-MAD (86 atoms): 368 s on 16 vCPUs (Intel Xeon).", "rev-vdW-DF2 search for a saddle and its ends in our DFT code, with the learned potential PET-MAD choosing the steps (86 atoms): 1,057 s on 16 vCPUs (AMD EPYC).", "rev-vdW-DF2 relaxation of a slab in our DFT code (80 atoms): 45 s on 16 vCPUs (AMD EPYC).", "rev-vdW-DF2 single point on a slab in our DFT code, with a search for lower electronic states, 3 runs (80 to 86 atoms): 29 to 1,371 s each on 16 vCPUs (AMD EPYC, Intel Xeon).", "r²SCAN+rVV10 single point on a slab in our DFT code, with a search for lower electronic states, 2 runs (80 to 86 atoms): 156 to 205 s each on 16 vCPUs (AMD EPYC).", "optB88-vdW single point on a slab in our DFT code, with a search for lower electronic states, 2 runs (80 to 86 atoms): 54 to 76 s each on 16 vCPUs (AMD EPYC).", "RPBE single point on a slab in our DFT code, with a search for lower electronic states, 2 runs (80 to 86 atoms): 37 to 46 s each on 16 vCPUs (AMD EPYC).", "searches for saddles and their ends with a learned potential, and not DFT (86 atoms): 13 s on one shared H100.", "rev-vdW-DF2 force constants of an adsorbate by finite differences in our DFT code (86 atoms): 4,481 s on 16 vCPUs (Intel Xeon)."]}